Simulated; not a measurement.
{"formula": "Bi2OS2", "space_group": "C2/m", "property": "surface energy and band edges", "of": {"face": "(1 0 0)", "termination": "S, with Bi at 0.31 Å beneath it as cut"}, "method": {"name": "r²SCAN+rVV10 on a slab, with HSE06 for the band edges that are marked so", "program": "dft", "known_error": "In our tests on ten faces, ionisation energies were on average 0.4 eV off in HSE06 and 0.8 in r²SCAN, and up to 1.1 and 1.7 too low (MgO), and seven faces' affinities 0.3 and 0.4 eV off on average, and up to 0.9 and 1.2; the surface energy is untested."}, "notes": ["Layers, chains or molecules can stay where the learned potential left them, with forces under the limit, so the outer atoms' moves are unsure.", "The cut breaks no bond between nearest neighbours.", "The slab is bare and stoichiometric. A learned potential (PET-OMat) chose its cut and starting positions, from which r²SCAN+rVV10 relaxed it, with its middle held. A reconstruction may have been missed.", "The remaining notes are on the crystal's structure and ground state.", "Without spin–orbit coupling, the gap in r²SCAN+rVV10 of a compound of Pb, Bi or Po can be far wider than the real one, as it is in PbTe and Bi₂Te₃.", "With spin–orbit coupling a gap in r²SCAN+rVV10 is usually too narrow, so it needn't be nearer the real one than the gap without."], "caution": "The crystal's structure or ground state is in some doubt; see the notes after the results.", "structure": {"cell": {"a": 10.986, "b": 4.108, "c": 10.546, "beta": 102.08}, "sites": [["Bi", "4i", 0.1119, 0, 0.3828], ["Bi", "4i", 0.198, 0, 0.863], ["O", "4i", 0.2421, 0, 0.0705], ["S", "4i", 0.3476, 0, 0.4097], ["S", "4i", 0.4173, 0, 0.7959]], "relaxed_in": "r²SCAN+rVV10", "starting_structure": "a calculated one from the Alexandria database", "slab": {"atoms": 40, "thickness_A": 21.5, "surface_cell": {"a": 4.11, "b": 10.55, "gamma": 90.0}}}, "values": {"surface_energy_J_per_m2": 0.25, "cleavage_energy_meV_per_A2": 30.7, "ionisation_energy_eV": 5.42, "electron_affinity_eV": 3.8, "ionisation_energy_hse06_eV": 5.67, "electron_affinity_hse06_eV": 3.65, "gap_at_face_eV": 1.62, "tensile_surface_stress_averaged_over_directions_N_per_m": -0.1, "outer_atoms_move_out_from_slab_middle_A": {"S": -0.03}}, "ground_state": {"method": "r²SCAN+rVV10", "program": "dft", "energy_above_hull_meV_per_atom": 56, "magnetic_order": "none"}, "notes_on_the_results": {"notes": ["The values leave out spin–orbit coupling, which takes the crystal's gap from 1.62 to 1.20 eV, and can move both band edges.", "The remaining notes are on the crystal's structure and ground state.", "The crystal lies 56 meV per atom above another structure of this formula, one from the Materials Project in space group P4/nmm."]}, "run_times": {"this_property": ["The learned potential PET-OMat, first guess at the structure, which DFT may not use (10 atoms): 16 s on 4 vCPUs (AMD EPYC).", "The learned potential PET-OMat, screening and relaxations of candidate slabs, 2 runs (at most 128 atoms): 95 s (1 face) and 5.0 min (16 faces) on 16 vCPUs (AMD EPYC).", "r²SCAN+rVV10 relaxation in a fixed cell, 4 runs (cell with vacuum): from 21 s (30 atoms, 8 k-points, 5 steps) to 53 s (60 atoms, 4 k-points, 8 steps) on 16 vCPUs (AMD EPYC), summing to 2.0 min.", "r²SCAN+rVV10 single point, 5 runs (cell with vacuum): from 11 s (30 atoms, 10 k-points) to 19 s (60 atoms, 5 k-points) on 16 vCPUs (AMD EPYC), summing to 76 s.", "r²SCAN+rVV10 single point, 3 runs: from 8 s (10 atoms, 50 k-points) to 20 s (30 atoms, 6 k-points, cell with vacuum) on 4 vCPUs (AMD EPYC), summing to 37 s.", "r²SCAN+rVV10 single point with band energies, 2 runs (cell with vacuum): 30 s (40 atoms, 10 k-points, bands at 21 k-points) and 33 s (60 atoms, 5 k-points, bands at 14 k-points) on 16 vCPUs (AMD EPYC).", "r²SCAN+rVV10 single point with band energies, 2 runs (10 atoms, bands at 1 k-point): 6 s (30 k-points) and 7 s (60 k-points) on 4 vCPUs (AMD EPYC).", "HSE06 single point with band energies (10 atoms, 60 k-points, bands at 5 k-points): 26 s on 16 vCPUs (AMD EPYC).", "HSE06 single point, 2 runs (cell with vacuum): 59 s (30 atoms, 6 k-points) and 78 s (40 atoms, 3 k-points) on 16 vCPUs (AMD EPYC).", "Together these used 3.7 vCPU-hours.", "These runs were for 2 cuts of its faces together."]}}